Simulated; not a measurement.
{"material": "amorphous SiO₂/largely crystalline HfO₂ with an oxide layer of 75% Ta and 25% Sr", "family": "dipole layers between amorphous silica and largely crystalline hafnia", "design": {"dopant": "Ta", "codopant": "Sr", "share": 25}, "added_cations_1e14_per_cm2": {"Sr": 1.81, "Ta": 5.44}, "method": "Learned potentials made this structure. NEP89 quenched the two films, and PET-MAD relaxed them, and then, with every mass set to 25 u, melted the middle of the stack at 5000 K, held it at 3200 K for 4.5 ps, cooled it to 1400 K in 9 ps and then to 100 K, and relaxed it. r²SCAN at 500 eV (PAW, Γ point, dipole correction) then relaxed it for up to 12 steps, towards 0.12 eV/Å. Atoms tagged 0 stayed where the potentials put them, and those tagged 2 moved as one body. The undoped stacks' and crystalline oxides' values were calculated beforehand in the DFT code, with the same PAW files. A threshold shift is the vacuum step of a blank, which is the same stack with a layer of HfO₂, less this stack's.", "check_against_measurements": "This method missed its check: for six elements, differences between mean shifts were 0.32 V off, where 0.25 was allowed and predicting no change gives 0.44. That supports a large change's direction, and not its size. The other quantities are unchecked. Measured with Sr alone, in other stacks: the most negative of five caps of unknown dose (Kirsch et al., Applied Physics Letters, 2008), whose shifts were 0.25 to 0.6 V in size (Sivasubramani et al., VLSI Symposium 2007).", "limits": "There is no silicon channel, gate metal or fixed charge, and the layer was put at the interface by hand. The potentials have no explicit long-range electrostatics. PET-MAD's energies favour large dipoles more than r²SCAN's do, so it probably exaggerates differences between layers. The slab's free faces can set its gap. The melt's height is fixed by an assumed volume for each oxide, which the added thickness mostly repeats.", "note": "This is one small glass. Its step scatters from glass to glass by 0.6 to 1.2 V, depending on the layer, so only the mean of many is a prediction. A state's shares are as the DFT code divides it among the atoms, and another division would give other shares.", "zero_of_the_shifts": "The blank only adds HfO₂ to HfO₂, which should shift nothing, yet its vacuum step lies 0.26 ± 0.05 V from that of the stack with no layer, for an unknown cause. So the zero of these shifts is unsure by about that much, and those from the blank were mostly more negative than the measured ones.", "threshold_shift_of_all_cells_V": {"mean": -0.465, "standard_error": 0.065, "cells": 127, "mean_from_the_stack_with_no_layer": -0.205}, "r2SCAN": {"vacuum_step_hafnia_less_silica_eV": -1.89, "slab_gap_eV": 4.005, "highest_filled_state_shares": {"O": 0.96, "Si": 0.0, "Hf": 0.01, "Ta": 0.02, "Sr": 0.0}, "lowest_empty_state_shares": {"O": 0.32, "Si": 0.0, "Hf": 0.14, "Ta": 0.53, "Sr": 0.0}, "threshold_shift_V": -0.038, "largest_force_left_eV_per_angstrom": 0.057, "dopants": {"Sr": {"effective_coordination_number": 5.94, "oxygen_bond_angstrom": 2.614, "share_of_its_oxygens_on_Si": 0.29, "share_of_its_oxygens_on_Hf": 0.5}, "Ta": {"effective_coordination_number": 5.23, "oxygen_bond_angstrom": 1.961, "share_of_its_oxygens_on_Si": 0.31, "share_of_its_oxygens_on_Hf": 0.46}}, "Si_O_Si_bridges": 44, "oxygens_on_one_Si": 8, "O_O_bonds": 0}, "structure_from_the_learned_potentials": {"cell_angstrom": [10.5, 10.5, 30.0], "elements": "O O O O Si O O Si Si Si O O Si O O O O Si Si O O O O O Si Si O Si O O O O O Si Si Si O Si Si Si Si O O O O O O Si O O O O O O O O O O Si Si Si O O Si O O Si O O O Si O O O O O Hf O O Hf O O O O Hf O O O O O O O Hf O Hf O Hf O O Hf O O Hf Hf Hf Hf O Hf Hf O O Hf O O Hf O O O O O O Hf Hf O Hf O O O O O Hf Hf Hf O O Hf O Hf O O Hf O O O O O O Ta O O Sr O Ta O Sr Ta Ta O O O Ta O Ta O O O O O O", "tags": "1011010000011000100100010110010101111111100011011001010111101110100100012111122221221221111122111222111211122112121221212111211212122222122112221111111111111111111111111", "positions_angstrom": [[0.696, 4.121, 12.288], [8.428, 9.501, 7.629], [1.18, 2.694, 9.867], [10.313, 5.795, 14.312], [6.46, 1.243, 6.152], [8.534, 8.268, 12.15], [7.334, 5.438, 5.869], [0.918, 10.482, 6.666], [5.293, 10.36, 8.397], [8.407, 6.592, 6.328], [3.147, 2.494, 6.235], [8.879, 3.605, 13.568], [6.991, 7.885, 12.697], [2.041, 4.934, 6.205], [6.105, 4.55, 8.119], [6.341, 0.931, 7.745], [5.227, 10.31, 9.976], [0.314, 2.493, 8.479], [7.405, 8.448, 8.324], [2.048, 8.173, 10.059], [0.814, 1.424, 7.389], [8.409, 8.034, 5.497], [5.873, 8.886, 7.936], [4.915, 5.278, 10.316], [0.693, 5.272, 7.073], [4.993, 10.145, 11.561], [5.217, 1.167, 12.115], [3.574, 0.929, 6.28], [9.287, 2.164, 8.872], [5.018, 2.71, 9.916], [3.861, 0.274, 7.756], [3.499, 9.606, 11.763], [2.281, 0.068, 5.768], [8.916, 8.8, 10.636], [3.36, 6.484, 13.676], [0.696, 2.716, 11.432], [0.417, 3.178, 14.827], [0.934, 7.932, 8.881], [8.809, 1.476, 10.294], [10.364, 4.25, 13.709], [2.228, 8.618, 11.639], [7.872, 6.982, 7.82], [10.147, 10.115, 5.718], [5.003, 0.852, 5.482], [6.03, 9.107, 12.218], [10.048, 7.993, 9.768], [0.218, 3.897, 7.738], [5.912, 2.351, 11.237], [2.089, 0.134, 14.316], [9.927, 5.966, 6.302], [1.153, 6.205, 8.301], [6.462, 6.438, 12.164], [7.592, 0.254, 5.492], [0.954, 9.494, 12.213], [3.555, 4.084, 8.246], [7.281, 1.761, 10.625], [4.127, 5.312, 12.846], [6.095, 3.737, 12.063], [0.983, 0.356, 13.161], [6.264, 4.364, 6.487], [5.419, 5.217, 11.872], [9.165, 10.395, 10.466], [9.658, 2.243, 11.414], [4.898, 4.13, 9.159], [1.518, 1.604, 12.266], [6.743, 2.852, 6.037], [3.355, 4.049, 6.62], [10.005, 0.648, 13.828], [0.94, 9.397, 7.87], [4.732, 4.597, 5.932], [8.635, 9.6, 6.019], [7.503, 8.478, 9.911], [4.665, 9.565, 22.702], [8.77, 9.814, 18.731], [3.637, 2.664, 18.908], [3.332, 9.587, 18.976], [10.203, 4.295, 18.633], [7.434, 0.819, 24.462], [2.136, 9.563, 22.496], [0.894, 2.565, 24.084], [7.434, 7.821, 24.474], [8.278, 7.742, 20.423], [7.434, 4.314, 24.468], [4.99, 4.319, 24.511], [4.592, 0.702, 19.053], [4.99, 7.813, 24.513], [4.669, 2.567, 22.697], [5.556, 6.297, 19.792], [8.692, 0.784, 20.939], [8.599, 4.327, 20.919], [3.356, 4.376, 20.872], [4.112, 0.606, 17.07], [6.139, 2.566, 24.091], [9.912, 9.565, 22.705], [4.472, 4.592, 19.163], [0.78, 5.046, 16.979], [7.697, 2.472, 20.465], [4.992, 0.818, 24.513], [7.385, 6.074, 22.513], [6.137, 9.565, 24.094], [0.093, 6.179, 19.201], [3.264, 7.776, 20.796], [0.002, 0.788, 18.17], [0.889, 6.066, 24.087], [2.054, 2.556, 20.27], [1.93, 9.582, 20.374], [0.884, 0.874, 20.164], [3.551, 7.815, 22.982], [6.133, 6.066, 24.094], [0.877, 4.223, 20.346], [5.884, 7.273, 17.249], [8.798, 7.817, 22.996], [4.536, 9.995, 14.953], [7.384, 9.567, 22.509], [7.433, 5.857, 20.222], [4.668, 6.068, 22.694], [10.246, 4.319, 24.515], [9.476, 1.118, 16.452], [2.187, 7.819, 24.46], [6.334, 3.812, 19.687], [9.914, 6.069, 22.701], [1.799, 6.201, 20.421], [7.454, 9.764, 20.252], [3.393, 0.851, 20.817], [3.554, 4.317, 22.979], [1.573, 0.564, 16.86], [4.605, 2.38, 15.09], [2.14, 2.568, 22.496], [5.771, 9.272, 19.315], [2.187, 4.312, 24.453], [4.45, 7.822, 18.714], [3.556, 0.816, 22.979], [8.802, 4.318, 22.994], [10.247, 0.817, 24.514], [9.916, 2.569, 22.701], [0.892, 9.563, 24.086], [2.426, 5.865, 14.874], [8.804, 0.817, 22.991], [2.187, 0.814, 24.45], [6.306, 1.868, 17.454], [9.903, 8.042, 18.858], [2.138, 6.072, 22.5], [10.245, 7.814, 24.518], [7.389, 2.571, 22.507], [8.748, 2.68, 18.73], [2.448, 7.333, 12.604], [5.432, 4.463, 17.326], [2.711, 9.859, 15.96], [4.501, 7.384, 14.339], [0.919, 2.656, 18.35], [2.46, 2.972, 16.182], [7.085, 7.935, 14.326], [9.01, 2.142, 14.87], [6.285, 1.051, 20.161], [8.88, 9.326, 15.348], [0.773, 6.501, 15.798], [5.571, 8.275, 15.712], [0.68, 7.987, 20.624], [8.203, 3.533, 16.121], [1.514, 8.334, 15.638], [7.086, 3.636, 17.581], [7.315, 1.334, 14.689], [5.593, 1.032, 15.723], [3.818, 8.413, 16.8], [8.183, 5.221, 18.421], [6.663, 9.726, 16.265], [3.096, 6.093, 18.768], [0.785, 9.389, 18.541], [9.906, 7.475, 16.855]]}, "structure_after_r2SCAN": {"cell_angstrom": [10.5, 10.5, 30.0], "elements": "O O O O Si O O Si Si Si O O Si O O O O Si Si O O O O O Si Si O Si O O O O O Si Si Si O Si Si Si Si O O O O O O Si O O O O O O O O O O Si Si Si O O Si O O Si O O O Si O O O O O Hf O O Hf O O O O Hf O O O O O O O Hf O Hf O Hf O O Hf O O Hf Hf Hf Hf O Hf Hf O O Hf O O Hf O O O O O O Hf Hf O Hf O O O O O Hf Hf Hf O O Hf O Hf O O Hf O O O O O O Ta O O Sr O Ta O Sr Ta Ta O O O Ta O Ta O O O O O O", "tags": "1011010000011000100100010110010101111111100011011001010111101110100100012111122221221221111122111222111211122112121221212111211212122222122112221111111111111111111111111", "positions_angstrom": [[0.912, 4.149, 12.13], [8.428, 9.501, 7.629], [1.274, 2.688, 9.778], [10.559, 5.864, 14.14], [6.46, 1.243, 6.152], [8.698, 8.248, 12.086], [7.334, 5.438, 5.869], [0.918, 10.482, 6.666], [5.293, 10.36, 8.397], [8.407, 6.592, 6.328], [3.147, 2.494, 6.235], [9.111, 3.68, 13.409], [7.156, 7.868, 12.594], [2.041, 4.934, 6.205], [6.105, 4.55, 8.119], [6.341, 0.931, 7.745], [5.305, 10.334, 9.972], [0.314, 2.493, 8.479], [7.405, 8.448, 8.324], [2.155, 8.141, 9.976], [0.814, 1.424, 7.389], [8.409, 8.034, 5.497], [5.873, 8.886, 7.936], [4.943, 5.281, 10.304], [0.693, 5.272, 7.073], [5.121, 10.132, 11.556], [5.299, 1.159, 12.114], [3.574, 0.929, 6.28], [9.287, 2.164, 8.872], [5.074, 2.709, 9.913], [3.861, 0.274, 7.756], [3.662, 9.502, 11.73], [2.281, 0.068, 5.768], [9.017, 8.81, 10.577], [3.554, 6.501, 13.582], [0.844, 2.715, 11.34], [0.668, 3.229, 14.638], [0.992, 7.92, 8.84], [8.891, 1.472, 10.305], [10.593, 4.317, 13.547], [2.376, 8.552, 11.55], [7.872, 6.982, 7.82], [10.147, 10.115, 5.718], [5.003, 0.852, 5.482], [6.217, 9.134, 12.19], [10.122, 7.979, 9.728], [0.218, 3.897, 7.738], [5.989, 2.339, 11.216], [2.347, 0.15, 14.131], [9.927, 5.966, 6.302], [1.153, 6.205, 8.301], [6.609, 6.442, 12.038], [7.592, 0.254, 5.492], [1.121, 9.456, 12.114], [3.555, 4.084, 8.246], [7.366, 1.721, 10.664], [4.316, 5.288, 12.834], [6.239, 3.738, 11.999], [1.212, 0.34, 13.006], [6.264, 4.364, 6.487], [5.562, 5.21, 11.812], [9.277, 10.398, 10.447], [9.805, 2.235, 11.38], [4.898, 4.13, 9.159], [1.714, 1.595, 12.11], [6.743, 2.852, 6.037], [3.355, 4.049, 6.62], [10.246, 0.643, 13.671], [0.94, 9.397, 7.87], [4.732, 4.597, 5.932], [8.635, 9.6, 6.019], [7.574, 8.505, 9.902], [5.141, 9.665, 22.438], [9.149, 9.919, 18.496], [4.026, 2.775, 18.636], [3.72, 9.716, 18.756], [10.543, 4.384, 18.516], [7.91, 0.919, 24.198], [2.612, 9.663, 22.232], [1.37, 2.666, 23.82], [7.91, 7.921, 24.21], [8.672, 7.838, 20.171], [7.91, 4.414, 24.204], [5.467, 4.419, 24.246], [5.005, 0.814, 18.792], [5.466, 7.913, 24.249], [5.146, 2.668, 22.433], [5.952, 6.395, 19.568], [9.115, 0.887, 20.675], [9.069, 4.416, 20.624], [3.808, 4.458, 20.627], [4.433, 0.666, 16.846], [6.615, 2.666, 23.827], [10.388, 9.665, 22.441], [4.87, 4.701, 18.906], [1.016, 5.119, 16.814], [8.089, 2.558, 20.215], [5.468, 0.918, 24.249], [7.861, 6.174, 22.249], [6.614, 9.665, 23.83], [0.458, 6.282, 19.022], [3.704, 7.876, 20.541], [0.344, 0.901, 17.952], [1.365, 6.166, 23.823], [2.484, 2.66, 20.023], [2.326, 9.707, 20.138], [1.303, 0.982, 19.959], [4.027, 7.916, 22.718], [6.61, 6.167, 23.83], [1.321, 4.336, 20.156], [6.174, 7.329, 17.051], [9.274, 7.917, 22.731], [4.794, 10.059, 14.742], [7.86, 9.667, 22.245], [7.824, 5.946, 19.97], [5.144, 6.168, 22.43], [10.722, 4.42, 24.251], [9.789, 1.185, 16.255], [2.663, 7.919, 24.196], [6.718, 3.913, 19.476], [10.39, 6.169, 22.437], [2.201, 6.299, 20.184], [7.841, 9.867, 20.006], [3.837, 0.978, 20.568], [4.03, 4.417, 22.715], [1.9, 0.691, 16.651], [4.911, 2.467, 14.883], [2.617, 2.668, 22.232], [6.165, 9.38, 19.061], [2.663, 4.413, 24.189], [4.802, 7.932, 18.534], [4.032, 0.916, 22.715], [9.278, 4.418, 22.73], [10.723, 0.917, 24.249], [10.393, 2.67, 22.437], [1.368, 9.663, 23.822], [2.675, 5.861, 14.805], [9.28, 0.917, 22.727], [2.663, 0.914, 24.186], [6.606, 1.931, 17.247], [10.288, 8.149, 18.663], [2.614, 6.172, 22.236], [10.721, 7.914, 24.254], [7.865, 2.672, 22.243], [9.106, 2.741, 18.474], [2.575, 7.253, 12.501], [5.805, 4.547, 17.081], [2.995, 9.922, 15.778], [4.678, 7.468, 14.166], [1.268, 2.766, 18.168], [2.771, 3.12, 15.952], [7.305, 7.87, 14.216], [9.291, 2.172, 14.661], [6.689, 1.142, 19.939], [9.118, 9.36, 15.16], [1.014, 6.562, 15.63], [5.816, 8.321, 15.526], [1.107, 8.092, 20.413], [8.508, 3.575, 15.888], [1.8, 8.38, 15.468], [7.439, 3.699, 17.356], [7.606, 1.342, 14.472], [5.873, 1.097, 15.489], [4.093, 8.482, 16.636], [8.538, 5.294, 18.177], [6.913, 9.779, 16.049], [3.469, 6.179, 18.533], [1.16, 9.497, 18.328], [10.176, 7.564, 16.686]]}, "run_times": ["melt and quench of 2 cells with the learned potential PET-MAD, 64 runs (169 atoms): 2,132 to 3,980 s each on 4 vCPUs (AMD EPYC, Intel Xeon).", "r²SCAN relaxation, 128 runs (169 atoms): 130 to 752 s each on 16 vCPUs (AMD EPYC, Intel Xeon).", "HSE06 single point, 4 runs (169 atoms): 419 to 652 s each on 16 vCPUs (AMD EPYC)."]}